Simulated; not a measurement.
{"subject": "Diffusion of one O adatom on Ag(100)", "series": ["Adatoms on Ag(100), in which the adatom changes", "O adatoms on metals' fcc (100) faces, in which the substrate's metal changes"], "substrate": "The cell has Ag₈₀ and one adatom, in 11.53 × 11.53 Å at 90°, and is 23.7 Å high. It was cut from the fcc crystal (a = 4.077 Å in r²SCAN+rVV10), with close-packed rows along x, and its lowest 32 atoms are held. The clean slab was relaxed in each semilocal method, also from one random shake, which found nothing lower by over 0.02 eV. No other reconstruction was tried, whatever the real face does.", "method": {"r²SCAN+rVV10": "Plane-wave PAW in the DFT code, with a cutoff of 570 eV (the middle of a smooth one), 3 × 3 k-points centred on Γ, Gaussian smearing of 0.15 eV extrapolated to zero, and a dipole correction. Sites and saddles were run without spin, unless a test of each found a lower magnetic state. Each site and saddle is converged to 0.03 eV/Å on DFT's own forces, and each saddle's DFT curvature along its path is negative or nearly zero, unless a doubt says otherwise. Forces had an SCF tolerance of 1e-6 eV an atom, which is looser than the default. Each energy had the default, and the program's search for lower electronic states.", "PBEsol": "Converged in the same way at its own lattice constant (-0.6%), with a cutoff of 510 eV. Its points began at r²SCAN+rVV10's, and it had no search of its own for other sites or paths.", "RPBE": "Converged in the same way at its own lattice constant (+3.3%), with a cutoff of 510 eV. Its points began at r²SCAN+rVV10's, and it had no search of its own for other sites or paths.", "search": "The learned potential PET-MAD-S v1.6.0, corrected to this case's 6 r²SCAN+rVV10 points, proposed the structures. From 4 unlike places it found 1 site and traced 1 path between sites. Exchange with the surface's atoms isn't covered. Every energy here is DFT's, but which sites a saddle joins, and the stability of each point in other directions, rest on that corrected potential.", "left_out": "The energies have no zero-point or thermal part, and no spin–orbit coupling. The cell is neutral, and the surface has no defects but those named."}, "known_errors": ["Against 87 measured barriers on flat faces, mostly of metals, r²SCAN+rVV10's median error is 26% (0.08 eV), more often too high than too low, which misses our mark of 20%. Between cases that share an adatom or a substrate and differ by over 0.1 eV, it has the right order in 169 of 186 pairs, with a mean error of 47% of the mean difference. The measurements have errors too, and those of different laboratories sometimes differ severalfold. On the 67 that all three have, the median errors are 25% in r²SCAN+rVV10, 26% in PBEsol and 19% in RPBE.", "Against 26 measured adsorption energies of metal atoms, nearly all on metals, r²SCAN+rVV10's median error is 26% (0.53 eV; always guessing the measured median gives 15%), and it binds too strongly in 21. That misses our mark of 10%.", "A harder search from other starts, begun on another potential, was made for 24 random cases of this sort. It changed none of 31 barriers by over 0.03 eV, and 2 more had a value in only one of the searches. Rearranged structures are only met by chance, and it met one over 0.1 eV below the usual search's lowest in 1 of those cases. In one its lowest site was 1.6 eV (20%) higher.", "In 15 random cases on flat metals, two more layers with a finer k-mesh and more vacuum changed barriers by a mean of 0.01 eV (2% of their mean size) and at most 0.03 eV, and adsorption energies by a mean of 0.04 eV (1% or less of their mean size) and at most 0.14 eV. In 1 case the larger cell gave no barrier. In one more the two cells' lowest sites were unlike structures, 2.8 eV apart.", "In 11 random cases on flat metals, a wider cell changed barriers by a mean of 0.01 eV (3% of their mean size) and at most 0.07 eV, and adsorption energies by a mean of 0.04 eV (1% of their mean size) and at most 0.11 eV. In one more the two cells' lowest sites were unlike structures, 1.1 eV apart."], "meanings": "An adsorption energy is from the clean slab and the free atom, and is negative where the atom binds. A barrier for hopping is the highest saddle on the lowest route that was found from the adatom's lowest site to a copy of it, less that site's energy. A structure counts as rearranged, and not as a site, if an atom of the slab has left its place, or if the adatom lies over 2 Å below where it would touch the slab from above (by covalent radii).", "energies_eV": {"barrier for hopping, in the easiest direction": {"r²SCAN+rVV10": 0.906, "PBEsol": 0.745, "RPBE": 0.637}, "adsorption energy": {"r²SCAN+rVV10": -3.84, "PBEsol": -4.197, "RPBE": -3.347}}, "agreement_between_methods": ["The barrier for hopping spans 0.269 eV among these 3 methods, or 35% of their mean size.", "The adsorption energy spans 0.850 eV among these 3 methods, or 22% of their mean size.", "They agree on the sign of each energy that more than one of them gives."], "rates_per_second": {"about": "At 25, 100, 250 and 400 °C, for crossing one copy of that saddle from the site that its barrier counts from, by transition-state theory with no tunnelling or recrossing. Every method takes r²SCAN+rVV10's prefactors, which treat the adatom alone, on a held slab, as a quantum harmonic oscillator. The prefactors haven't been checked against measurements, and an error of 0.1 eV in a barrier changes a rate 49-fold at 25 °C and 5.6-fold at 400 °C.", "hopping, in the easiest direction": {"prefactor": "3.7e12, 3.8e12, 3.9e12, 4.0e12 (from vibrations of 6.8, 9.7 and 9.7 THz at the site, and 12.2 and 12.8 THz across the saddle)", "r²SCAN+rVV10": "1.8e-3, 2.2e0, 7.4e3, 6.6e5", "PBEsol": "9.5e-1, 3.3e2, 2.6e5, 1.1e7", "RPBE": "6.4e1, 9.6e3, 2.9e6, 6.8e7", "fastest_over_slowest": "3.5e4, 4.3e3, 3.9e2, 1.0e2"}}, "routes_in_r²SCAN+rVV10": {"barrier for hopping, in the easiest direction": "Routes of this height span the whole plane. On the corrected potential one of them has 1 move, of 2.9 Å, and advances by (2.9, 0.0) Å."}, "sites_and_saddles_in_r²SCAN+rVV10": {"lowest site": {"place": "a fourfold hollow", "nearest_neighbours_A": "4 Ag at 2.22", "height_over_the_clean_slab's_outermost_atom_A": 0.71, "most_displaced_atom_of_the_slab": "Ag, by 0.10 Å", "adatom's_Bader_charge_e": -1.02, "adatom's_Hirshfeld_moment_muB": 0.0, "change_in_the_work_function_eV": 0.15, "atoms_around_the_adatom_A": "O 0.00 0.00 0.00; Ag -1.50 1.50 -0.65; Ag 1.50 1.50 -0.65; Ag 1.50 -1.50 -0.65; Ag -1.50 -1.50 -0.65; Ag 0.00 0.00 -2.73; Ag 0.00 2.87 -2.70; Ag 0.00 -2.87 -2.70; Ag -2.87 0.00 -2.71; Ag 2.87 0.00 -2.71"}, "saddle of the hop": {"energy_over_the_lowest_site_eV": 0.906, "place": "a bridge", "nearest_neighbours_A": "1 Ag at 2.03, 1 Ag at 2.04", "height_over_the_clean_slab's_outermost_atom_A": 1.34, "most_displaced_atom_of_the_slab": "Ag, by 0.16 Å", "adatom's_Bader_charge_e": -0.9, "adatom's_Hirshfeld_moment_muB": 0.0, "change_in_the_work_function_eV": 0.4, "adatom's_rough_share_of_the_motion_along_the_path": 0.95, "atoms_around_the_adatom_A": "O 0.00 0.00 0.00; Ag 1.59 0.00 -1.27; Ag -1.59 0.00 -1.28; Ag 1.45 -2.90 -1.33; Ag 1.45 2.90 -1.33; Ag -1.45 2.90 -1.33; Ag -1.45 -2.90 -1.33; Ag 0.00 1.42 -3.32; Ag 0.00 -1.42 -3.32"}}, "clean_surface": {"work_function_eV": {"r²SCAN+rVV10": 4.29, "PBEsol": 4.39, "RPBE": 4.06}, "top_layer's_d_band_centre_from_the_Fermi_level_eV": {"r²SCAN+rVV10": {"Ag": -4.38}}}, "free_atom": {"moment_muB": {"r²SCAN+rVV10": 2.0, "PBEsol": 2.0, "RPBE": 2.0}}, "run_times": ["r²SCAN+rVV10 relaxation of a bulk metal in the DFT code (1 atoms): 8 s on 8 vCPUs (AMD EPYC).", "r²SCAN+rVV10 relaxation of a clean slab (80 atoms): 456 s on 16 vCPUs (AMD EPYC).", "search for sites and paths on the learned potential PET-MAD-S v1.6.0 (81 atoms): 107 s on 8 vCPUs (AMD EPYC).", "r²SCAN+rVV10 single points that steer the search in the DFT code (81 atoms): 17 s on one H100.", "search for sites and paths on the learned potential PET-MAD-S v1.6.0, corrected to the DFT points so far, 2 runs (81 atoms): 126 to 173 s each on 8 vCPUs (Intel Xeon).", "r²SCAN+rVV10 points that settle a minimum, and its search for lower states, in the DFT code (81 atoms): 84 s on one H100.", "r²SCAN+rVV10 points that settle a saddle, and its search for lower states, in the DFT code (81 atoms): 53 s on one H100.", "r²SCAN+rVV10 single point of a clean slab, with the search for lower states, in the DFT code (80 atoms): 40 s on one H100.", "r²SCAN+rVV10 states of a free atom in the DFT code (1 atoms): 51 s on 8 vCPUs (AMD EPYC).", "r²SCAN+rVV10 single points for the adatom's vibrations in the DFT code, 2 runs (81 atoms): 29 to 35 s each on one H100.", "PBEsol relaxation of a bulk metal in the DFT code (1 atoms): 8 s on 8 vCPUs (AMD EPYC).", "PBEsol relaxation of a clean slab, 2 runs (80 atoms): 26 to 237 s each on 16 vCPUs (AMD EPYC).", "PBEsol single point of a clean slab, with the search for lower states, in the DFT code (80 atoms): 27 s on one H100.", "PBEsol states of a free atom in the DFT code (1 atoms): 16 s on 8 vCPUs (AMD EPYC).", "PBEsol points that settle a minimum, and its search for lower states, in the DFT code (81 atoms): 34 s on one H100.", "PBEsol points that settle a saddle, and its search for lower states, in the DFT code (81 atoms): 37 s on one H100.", "RPBE relaxation of a bulk metal in the DFT code (1 atoms): 8 s on 8 vCPUs (AMD EPYC).", "RPBE relaxation of a clean slab, 2 runs (80 atoms): 24 to 261 s each on 16 vCPUs (AMD EPYC).", "RPBE single point of a clean slab, with the search for lower states, in the DFT code (80 atoms): 24 s on one H100.", "RPBE states of a free atom in the DFT code (1 atoms): 16 s on 8 vCPUs (AMD EPYC).", "RPBE points that settle a minimum, and its search for lower states, in the DFT code (81 atoms): 44 s on one H100.", "RPBE points that settle a saddle, and its search for lower states, in the DFT code (81 atoms): 42 s on one H100."]}